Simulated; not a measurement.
{"formula": "Tl2WBr4Cl2", "space_group": "C2/m", "property": "band gap", "method": {"name": "HSE06, without phonons or spin–orbit coupling", "program": "dft", "known_error": "In our one test on a magnet of a 4d or 5d metal HSE06's gap was about 2 eV wider than the measured one, and in 44 magnetic insulators of 3d metals it missed by 0.7 eV on average."}, "notes": ["Whether the gap is direct is judged in the zone of the magnetic cell, which is twice as large as the crystal's primitive cell and folds its bands.", "Spin–orbit coupling, which is left out, may narrow this gap.", "In our tests on 202 insulators with thallium, it took 0.15 eV off the gap in the median, and up to 1.0.", "An atomic sphere holds only a third to three quarters of a 4d or 5d ion's spin.", "The remaining notes are on the crystal's structure and ground state.", "The magnetic orders were compared without spin–orbit coupling, which is strong on W, and can change which is lowest.", "r²SCAN+U+rVV10 can choose the wrong magnetic order, or give one to a crystal that really has none.", "With a U, an order of the d orbitals can distort a crystal far more than it really does."], "caution": "The crystal's structure or ground state is in some doubt; see the notes after the results.", "values": {"band_gap_eV": 1.07, "gap_type": "indirect", "least_direct_gap_eV": 1.37, "band_gap_with_spin_orbit_eV": null, "sizes_of_the_largest_moments_within_atomic_spheres_μB": {"W": 1.2}}, "structure": {"cell": {"a": 10.077, "b": 10.883, "c": 6.912, "beta": 136.54}, "sites": [["Tl", "4h", 0, 0.2631, 0.5], ["W", "2a", 0, 0, 0], ["Br", "4g", 0, 0.2382, 0], ["Br", "4i", 0.2021, 0, 0.9082], ["Cl", "4i", 0.2859, 0, 0.4904]], "relaxed_in": "r²SCAN+U+rVV10 (U = 3 eV on W)", "starting_structure": "a calculated one from the Alexandria database"}, "ground_state": {"method": "r²SCAN+U+rVV10", "program": "dft", "energy_above_hull_meV_per_atom": 0, "band_gap_eV": 1.23, "band_gap_with_spin_orbit_eV": 1.24, "magnetic_order": "antiferromagnetic"}, "notes_on_the_results": {"notes": ["HSE06 with spin–orbit coupling isn't set up here for magnets. The change that the coupling makes in r²SCAN+U+rVV10 would leave a gap of 1.08 eV, but what it does to this partly filled shell there needn't hold in HSE06.", "The remaining notes are on the crystal's structure and ground state.", "The gap in r²SCAN+U+rVV10 may be too narrow, but a U on Mo or W can also open a gap in a crystal that is really a metal."]}, "run_times": {"this_property": ["HSE06 single point with band energies, 2 runs (18 atoms, 18 k-points, bands at 7 k-points, spin-polarised): 62 to 63 s each on 32 vCPUs (Intel Xeon).", "PBEsol+U single point, 2 runs (18 atoms, 9 k-points, spin-polarised): 7 to 14 s each on 4 vCPUs (Intel Xeon).", "PBEsol+U search for the lowest filling of the orbitals (18 atoms, 9 k-points, spin-polarised, light settings): 68 s on 4 vCPUs (Intel Xeon).", "Together these used 73 vCPU-minutes."]}}